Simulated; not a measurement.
{"formula": "SrLa8Co2", "space_group": "C2/m", "property": "plasma frequency and Fermi velocity", "method": {"name": "r²SCAN", "program": "The DFT code and BoltzTraP2 26.3.1", "known_error": "In our tests on 28 metals, its plasma frequencies missed the measured ones by 13% in the median and were mostly too high, most of all in the magnets Fe and FeSn, at 1.7 and 2.6 times the measured."}, "notes": ["BoltzTraP2 interpolated the bands from 1233 irreducible k-points. The sums over the Fermi surface are at 300 K, without spin–orbit coupling. The plasma frequency is Drude's, unscreened. All electrons are taken to have one mean free path λ, which isn't calculated. Correlations that make electrons heavier are left out.", "The remaining notes are on the crystal's structure and ground state.", "r²SCAN puts the magnetic metals Cr, Fe and Co too low in energy beside many of their compounds, so one that has been made can seem unstable, most of all where that element is among its competing phases."], "structure": {"cell": {"a": 14.839, "b": 7.274, "c": 6.801, "beta": 93.18}, "sites": [["Sr", "2a", 0, 0, 0], ["La", "4i", 0.2307, 0, 0.8916], ["La", "4i", 0.4205, 0, 0.1898], ["La", "8j", 0.1308, 0.2336, 0.4223], ["Co", "4i", 0.2718, 0, 0.322]], "relaxed_in": "r²SCAN", "starting_structure": "a calculated one from the Alexandria database"}, "values": {"plasma_frequency_eV": 1.95, "rms_fermi_velocity_1e5_m_per_s": 2.31, "resistivity_times_mean_free_path_1e-16_ohm_m2": 32.2, "lowest_plasma_frequency_eV": 1.75, "highest_plasma_frequency_eV": 2.24, "resistivity_times_mean_free_path_along_best_axis_1e-16_ohm_m2": 26.1, "resistivity_times_mean_free_path_along_worst_axis_1e-16_ohm_m2": 37.2}, "ground_state": {"method": "r²SCAN", "program": "dft", "energy_above_hull_meV_per_atom": 86, "magnetic_order": "none"}, "notes_on_the_results": {"notes": ["The plasma frequency is 2.24 eV at 9° from c, 1.82 at 9° from the normal to the bc plane and 1.75 along b, with a root mean square of 1.95. On their own k-mesh, these sums have 0.91 states per eV and atom at the Fermi level.", "The resistivity times λ is 26.1 × 10⁻¹⁶ Ω m² at 13° from c, 35.7 along b and 37.2 at 13° from the normal to the bc plane, with a harmonic mean of 32.2."]}, "run_times": {"this_property": ["r²SCAN single point with band energies, 7 runs (11 atoms, 128 k-points): from 35 s (bands at 70 k-points) to 1.7 min (bands at 1,233 k-points) on 16 vCPUs, summing to 6.7 min.", "BoltzTraP2, band interpolation and Boltzmann transport, 4 runs (11 atoms, 9 bands): from 3 s (70 irreducible k-points) to 14 s (1,233 irreducible k-points) on 4 vCPUs (AMD EPYC), summing to 29 s.", "Together these used 1.8 vCPU-hours."]}}